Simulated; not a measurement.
{"formula": "ZrFeAl5", "space_group": "P4/mmm", "property": "relaxed structure and formation energy", "method": {"name": "r²SCAN", "program": "dft", "known_error": "On magnetic metals in our tests, it missed measured formation enthalpies by 0.08 eV per atom and volumes by 2% on average. Its competing phases and elements may have used any of our builds. Put on one zero, their energies agreed within 0.13 meV per atom in nine of ten, but about one magnetic run in fifty ended in another state."}, "notes": ["A learned potential took the relaxation's first steps, and DFT finished it. No distortion of lower symmetry was looked for, except any that an order of spins or orbitals brings, so the crystal may be unstable against one.", "The hull is built from a list of measured and predicted phases of these elements, in the same method. Most of those were relaxed by a learned potential and then loosely by DFT, which in a few left the potential's cell as it was.", "In our tests the cohesive energies of 22 transition metals missed by 0.4 eV per atom on average, and a compound carries its elements' errors in proportion.", "The states at the Fermi level are averaged over about 0.1 eV.", "A label such as Al1 counts that element's sites, in the structure's order.", "The formation energy is relative to ω-Zr (lower in r²SCAN than its usual form), ferromagnetic bcc Fe and fcc Al.", "Our list of phases has no other structure of this formula, so none was compared.", "r²SCAN puts the magnetic metals Cr, Fe and Co too low in energy beside many of their compounds, so one that has been made can seem unstable, most of all where that element is among its competing phases. In our tests, the formation energies of CoSb, Co₂P, Zr₂Co, HfCo₂, FeGe, FeSi and Cr₃Si lay about 0.1 to 0.2 eV per atom above measured ones, but those of Pt's alloys with Cr or Fe (CrPt₃, FePt, FePt₃ and Fe₃Pt) lay about as far below.", "r²SCAN can give a metal moments that are too large, or that the real one lacks, and can choose the wrong order."], "values": {"formation_energy_eV_per_atom": -0.393, "energy_above_hull_meV_per_atom": 21, "cohesive_energy_eV_per_atom": 4.44, "band_gap_eV": 0.0, "states_at_fermi_level_per_eV_per_atom": 0.41, "unenhanced_sommerfeld_coefficient_mJ_per_K2_per_mol_of_atoms": 0.96, "density_g_per_cm3": 4.13, "volume_Å3_per_atom": 16.2, "magnetic_order": "antiferromagnetic", "kind_of_order_is_decided_in_this_method": true, "net_moment_μB_per_formula_unit": 0.0, "dimensions_of_bonding": 3, "is_polar": false, "nearest_neighbours_Å": {"Fe–Al": 2.43, "Zr–Al": 2.9}, "neighbours": {"Zr": "12 Al (4 at 2.90 and 8 at 2.91 Å) [cuboctahedron]", "Fe": "8 Al at 2.43 Å [cube]", "Al1": "4 Zr at 2.90 Å and 8 Al at 2.91 Å [cuboctahedron]", "Al2": "2 Fe at 2.43 Å, 7 Al (1 at 2.60, 4 at 2.90 and 2 at 2.91 Å) and 2 Zr at 2.91 Å"}, "shortest_distances_of_other_pairs_Å": {"Zr–Fe": 3.37}, "lowest_mixture_of_other_formulas": [{"formula": "ZrAl3", "space_group": "I4/mmm", "share_of_atoms": 0.482, "formation_energy_eV_per_atom": -0.525, "structure_is_from": "the Materials Project"}, {"formula": "ZrFe4Al8", "space_group": "I4/mmm", "share_of_atoms": 0.29, "formation_energy_eV_per_atom": -0.379, "structure_is_from": "the Materials Project"}, {"formula": "Fe4Al13", "space_group": "C2/m", "share_of_atoms": 0.228, "formation_energy_eV_per_atom": -0.221, "structure_is_from": "the Materials Project"}], "energy_above_that_mixture_meV_per_atom": 21}, "structure": {"cell": {"a": 4.101, "c": 6.743}, "sites": [["Zr", "1a", 0, 0, 0], ["Fe", "1b", 0, 0, 0.5], ["Al", "1c", 0.5, 0.5, 0], ["Al", "4i", 0, 0.5, 0.3072]], "relaxed_in": "r²SCAN", "before_relaxation": {"source": "a calculated one from the Open Quantum Materials Database", "space_group": "P4/mmm", "cell": {"a": 4.104, "c": 6.764}, "sites": [["Zr", "1a", 0, 0, 0], ["Fe", "1b", 0, 0, 0.5], ["Al", "1c", 0.5, 0.5, 0], ["Al", "4i", 0, 0.5, 0.3088]]}}, "notes_on_the_results": {"notes": ["The relaxed crystal is itself among the listed phases, one from OQMD."]}, "run_times": {"relaxation_and_ground_state": ["The learned potential PET-OMat, first guess at the structure, which DFT may not use (7 atoms): 11 s on 4 vCPUs (AMD EPYC).", "r²SCAN single point, 11 runs: from 6 s (7 atoms, 384 k-points, light settings) to 33 s (7 atoms, 720 k-points, spin-polarised) on 4 vCPUs (AMD EPYC), summing to 3.1 min.", "r²SCAN single point, 2 runs (14 atoms, spin-polarised): 8 s (192 k-points, light settings) and 11 s (392 k-points) on 16 vCPUs (AMD EPYC).", "r²SCAN relaxation (7 atoms, 384 k-points, 5 steps): 16 s on 4 vCPUs (AMD EPYC).", "r²SCAN relaxation, 6 runs: from 7 s (7 atoms, 720 k-points, 3 steps) to 16 s (14 atoms, 147 k-points, spin-polarised, 7 steps) on 16 vCPUs (AMD EPYC), summing to 75 s.", "r²SCAN single point with band energies (14 atoms, 392 k-points, bands at 111 k-points, spin-polarised): 21 s on 16 vCPUs (AMD EPYC).", "Together these used 45 vCPU-minutes."]}}